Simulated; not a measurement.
{"formula": "ScIrZn2", "space_group": "I4/mmm", "property": "optical response and colour of a metal", "method": {"name": "r²SCAN", "program": "dft", "known_error": "In our tests on 21 metals, its reflectance near 633 nm missed the measured one by 4 percentage points in the median, but by 19 to 28 in copper, TiN and AuAl₂, and in an earlier test by 38 in VN."}, "notes": ["The spectrum is that of independent particles, without local fields or spin–orbit coupling. The free electrons' damping isn't calculated, but taken as 0.1 eV. The transitions between bands are smeared by 0.1 eV, and their lifetimes, which would smooth peaks and dips, are left out.", "A reflectance is a flat surface's at normal incidence, and the colour is that of its mirror reflection in daylight. They and ε are means over polarisations. The film is free-standing and has that mean ε, and the sunlight is AM1.5G. The sphere is far smaller than the wavelength, and a value for a range is a mean over photon energy. The dip is the lowest clear local minimum from 390 to 750 nm, and its place is only rough.", "The lowest plasmon is taken as the first energy at which ε₁ rises through zero with an ε₂ under 2, or under 5 if that zero is sharp. The strongest peak of energy loss can lie far higher."], "values": {"unscreened_plasma_energy_of_free_electrons_eV": 5.53, "least_unscreened_plasma_energy_over_polarisations_eV": 4.59, "polarisation_of_plasmon_and_onset": "across c", "lowest_plasmon_eV": 6.28, "interband_onset_eV": null, "reflectance_percent": {"450 nm": 59, "550 nm": 47, "633 nm": 44, "650 nm": 43}, "permittivity_at_633_nm": {"ε1": 15, "ε2": 14}, "dip_in_reflectance": {"wavelength_nm": 390, "reflectance_percent": 55}, "interband_ε2": {"0.5 eV": 4.3, "0.75 eV": 2.0, "1 eV": 1.8, "1.25 eV": 3.2, "1.5 eV": 7.4, "2 eV": 14, "3 eV": 22, "5 eV": 7.2}, "colour_CIELAB": {"L*": 74, "a*": 1, "b*": -11, "C*": 11}, "sunlight_absorbed_by_an_opaque_piece_percent": 48, "daylight_through_a_10_nm_film_percent": 22, "width_of_hyperbolic_range_eV": 0.07, "absorption_of_a_small_sphere_in_water_um2_per_um3": {"400 to 700 nm": 7.3, "700 to 1350 nm": 8.1}, "mean_interband_ε2_from_800_to_2500_nm": 3.3}, "structure": {"cell": {"a": 3.921, "c": 7.877}, "sites": [["Sc", "2a", 0, 0, 0], ["Ir", "2b", 0, 0, 0.5], ["Zn", "4d", 0, 0.5, 0.25]], "relaxed_in": "r²SCAN", "starting_structure": "a calculated one from the Alexandria database"}, "ground_state": {"method": "r²SCAN", "program": "dft", "energy_above_hull_meV_per_atom": 74, "magnetic_order": "none"}, "notes_on_the_results": {"notes": ["The free electrons' plasma energy is 5.53 eV (5.9 across c and 4.6 along c). The plasmon is given for light polarised across c, where the crystal conducts best. That polarisation's ε₁ first rises through zero at 1.25 eV, but with an ε₂ of 5.8 that is too damped to count as a plasmon. The lowest zero that is sharp, or has little loss, is the plasmon at 6.28 eV. By axis, the lowest plasmons are: 6.28 eV (a zero at 1.25 eV is too damped) across c and 1.02 eV along c.", "Up to 8 eV, the mean ε₂ of the transitions between bands has local peaks of 33 at 2.8 eV and 6.0 at 6.5 eV. For light polarised across c, the ε₂ of the transitions between bands is already over 1 at 0.3 eV, the lowest energy that is looked at, so no onset is given. A clear window, in which it stays under 1 just above the plasmon, is looked for only where the plasmon lies under 5 eV.", "Between 0.5 and 5 eV, a small sphere of it in water absorbs with its most prominent peak at 1.18 eV, where its cross-section for each volume is 16 μm² per μm³ and ε is −3.3 + 5.4i for the polarisation that absorbs most. By 5 eV that cross-section has risen further, to 73. The sphere's plasmon needs ε₁ near −3.5 and a small ε₂.", "From 1.07 eV to 1.14 eV the crystal is hyperbolic: ε₁ is negative for one polarisation and positive for another, and in both larger in size than ε₂. The loss matters least at 1.09 eV, where ε is −8.7 + 5.4i across c and 3.4 + 2.2i along c. Its lower end is set by the positive ε₁, and just beyond it ε is 2.0 + 2.3i along c. Its upper end is set by the negative ε₁, and just beyond it ε is −5.0 + 5.4i across c."]}, "run_times": {"this_property": ["r²SCAN single point with independent-particle optics (4 atoms, 972 k-points, 486-point k-mesh for the optics, 57 bands, k·p interpolation between the k-points): 34 s on 4 vCPUs (AMD EPYC)."]}}